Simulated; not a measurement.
{"formula": "PdVS2", "space_group": "R3m", "property": "relaxed structure and formation energy", "method": {"name": "r²SCAN", "program": "dft", "known_error": "On compounds other than oxides and halides in our tests, it missed measured formation enthalpies by 0.06 eV per atom and volumes by 1.6% on average. Its competing phases and elements may have used any of our builds. Put on one zero, their energies agreed within 0.13 meV per atom in nine of ten, but about one magnetic run in fifty ended in another state."}, "notes": ["A learned potential took the relaxation's first steps, and DFT finished it. No distortion of lower symmetry was looked for, except any that an order of spins or orbitals brings, so the crystal may be unstable against one.", "The hull is built from a list of measured and predicted phases of these elements, in the same method. Most of those were relaxed by a learned potential and then loosely by DFT, which in a few left the potential's cell as it was.", "In our tests the cohesive energies of 22 transition metals missed by 0.4 eV per atom on average, and a compound carries its elements' errors in proportion.", "The states at the Fermi level are averaged over about 0.1 eV.", "A label such as S1 counts that element's sites, in the structure's order.", "The formation energy is relative to fcc Pd (ferromagnetic in r²SCAN, unlike the real metal; the moments lower that metal by about 10 meV per Pd atom), bcc V and orthorhombic S₈."], "values": {"formation_energy_eV_per_atom": -0.777, "energy_above_hull_meV_per_atom": 146, "cohesive_energy_eV_per_atom": 4.45, "band_gap_eV": 0.0, "states_at_fermi_level_per_eV_per_atom": 0.5, "unenhanced_sommerfeld_coefficient_mJ_per_K2_per_mol_of_atoms": 1.18, "density_g_per_cm3": 5.87, "volume_Å3_per_atom": 15.66, "magnetic_order": "none", "dimensions_of_bonding": 3, "is_polar": true, "nearest_neighbours_Å": {"V–S": 2.33, "Pd–S": 2.37}, "neighbours": {"Pd": "4 S (1 at 2.37 and 3 at 2.42 Å) and 1 V at 2.86 Å [PdS₄, with angles of 86 and 128°]", "V": "6 S (3 at 2.33 and 3 at 2.39 Å), 1 Pd at 2.86 Å and 6 V at 3.29 Å [VS₆ trigonal prism]", "S1": "3 V at 2.33 Å and 3 Pd at 2.42 Å", "S2": "1 Pd at 2.37 Å and 3 V at 2.39 Å"}, "shortest_distances_of_other_pairs_Å": {"Pd–Pd": 3.29}, "lowest_mixture_of_other_formulas": [{"formula": "V3S4", "space_group": "C2/m", "share_of_atoms": 0.583, "formation_energy_eV_per_atom": -1.304, "structure_is_from": "the Materials Project"}, {"formula": "Pd16S7", "space_group": "I-43m", "share_of_atoms": 0.213, "formation_energy_eV_per_atom": -0.315, "structure_is_from": "the Materials Project"}, {"formula": "PdS", "space_group": "P4_2/m", "share_of_atoms": 0.204, "formation_energy_eV_per_atom": -0.467, "structure_is_from": "the Materials Project"}], "energy_above_that_mixture_meV_per_atom": 146}, "structure": {"cell": {"a": 3.288, "c": 20.07}, "sites": [["Pd", "3a", 0, 0, 0], ["V", "3a", 0, 0, 0.1425], ["S", "3a", 0, 0, 0.7414], ["S", "3a", 0, 0, 0.8817]], "relaxed_in": "r²SCAN", "before_relaxation": {"source": "a calculated one from the Alexandria database", "space_group": "R3m", "cell": {"a": 3.297, "c": 20.205}, "sites": [["Pd", "3a", 0, 0, 0], ["V", "3a", 0, 0, 0.1429], ["S", "3a", 0, 0, 0.7419], ["S", "3a", 0, 0, 0.8819]]}}, "notes_on_the_results": {"notes": ["Through its 4 S, Pd shares a face with 1 V, and corners with 6 Pd (Pd–S–Pd 86°) and 9 V. Through its 6 S, V shares a face with 1 Pd, edges with 6 V, and corners with 9 Pd.", "Another structure of this formula, one from OQMD in space group P6_3/mmc, lies 54 meV per atom below the crystal. That structure has a formation energy of −0.831 eV per atom and 15.9 Å³ per atom, and is listed with 8 atoms in its primitive cell. On its own mesh of k-points, that structure's gap is zero in r²SCAN.", "No lower state came from starting with parallel or opposed spins."]}, "run_times": {"relaxation_and_ground_state": ["The learned potential PET-OMat, first guess at the structure, which DFT may not use (4 atoms): 9 s on 4 vCPUs (Intel Xeon).", "r²SCAN single point, 7 runs: from 6 s (4 atoms, 578 k-points, light settings) to 14 s (8 atoms, 289 k-points, spin-polarised, light settings) on 4 vCPUs (Intel Xeon), summing to 62 s.", "r²SCAN single point, 2 runs (8 atoms, 392 k-points, spin-polarised, light settings): 13 to 15 s each on 16 vCPUs (Intel Xeon).", "r²SCAN relaxation (4 atoms, 722 k-points, 7 steps): 12 s on 4 vCPUs (Intel Xeon).", "r²SCAN relaxation (4 atoms, 3,200 k-points, 6 steps): 16 s on 16 vCPUs (Intel Xeon).", "r²SCAN single point with band energies (4 atoms, 722 k-points, bands at 319 k-points): 15 s on 4 vCPUs (Intel Xeon).", "Together these used 18 vCPU-minutes."]}}